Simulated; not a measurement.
{"subject": "Segregation of P in place of Al to the coincidence interface of NiAl(110) with Ru(0001)", "series": ["Guests in place of Al at the coincidence interface of NiAl(110) with Ru(0001), in which the guest changes", "P in place of Al at the interfaces of NiAl (CsCl type), in which the other material or the faces that meet changes"], "method": "Plane-wave PAW r²SCAN, at a cutoff of 480 eV, with no spin–orbit coupling, zero-point energy or entropy. The periodic cell has 172 sites and one guest for every 0.93 nm² of the interface, 8.1 Å from its images. Its size is fixed, and its second interface, whose atoms are held, is 14.3 Å away across the NiAl. The learned potential PET-MAD proposed forms at the interface from 61 starts. r²SCAN relaxed 7 of those forms, mostly the likeliest to be lowest. The perfect crystal, in a cell of 128 sites, was searched likewise. Throughout, the perfect crystal included, the guest replaces one Al atom. It may prefer another sort of site, which isn't compared here. A guest beside a vacancy wasn't tried, and a large one may lie lower there. Nor was it tried on the sites of the Ru or inside that, where it may lie lower. Relaxations ran to 0.015 eV/Å, looser than the program's default, on 4 k-points with a Gaussian smearing of 0.25 eV. Each energy is a single point on 25 k-points, at a smearing of 0.15 eV, with a search for lower electronic states, extrapolated to no smearing. In those the program solves a few k-points and interpolates to the rest, which isn't its default, and the search's trials take a coarser mesh. The other cells' meshes are about as dense. The other methods are such single points on r²SCAN's lowest structures, scaled to their own volume of NiAl: PBEsol (360 eV, lengths × 0.9993) and RPBE (360 eV, lengths × 1.0186). Neighbours are an element's atoms up to 1.25 times as far as its nearest. A segregation energy is a form's energy less that of the guest's lowest form in the perfect crystal, so a negative one means that the interface binds it. Whether the guest would dissolve or precipitate isn't tested.", "known_errors": "In our tests on 6 cases at interfaces, twice the area moved the lowest segregation energy by 0.04 eV on average (8% of the mean size, and at most 0.11 eV), and the change in the work of separation by 0.07 eV on average (8% of the mean size, and at most 0.18 eV). Harder searches on other potentials found a form over 0.05 eV lower, in the bulk or at the interface, in none of 20 random cases, and on the faces in 4 of 20. None of those tests had a compound wire or SiO2. ", "lab_check": "Too few measurements could be compared to pass or fail our segregation energies at interfaces. Against the only one, a loosely measured enthalpy at Al's interface with Al₂O₃, r²SCAN bound the guest too weakly, by 57% of the measured size.", "clean_interface": {"method": "r²SCAN", "surface_cells_of_wire_and_partner": [8, 15], "angle_between_their_shortest_lattice_vectors_deg": 30.0, "wire_strain_percent": 0, "partner_principal_strains_percent": [-0.2, -2.2], "wire_thickness_A": 14.3, "partner_thickness_A": 8.7, "wire_atoms_in_a_full_layer": 16, "wire_atoms_added_at_the_interface": 0, "wires_outer_layers": [{"atoms": 16, "spacing_from_the_partners_first_layer_A": 2.24}], "pairs_across_the_interface": {"Al-Ru": {"shortest_A": 2.43, "within_3.2_A": {"pairs_per_nm2": 25.9, "mean_A": 2.75}}, "Ni-Ru": {"shortest_A": 2.44, "within_3.24_A": {"pairs_per_nm2": 24.8, "mean_A": 2.77}}}, "work_of_separation_J_m2": 3.7, "work_of_parting_one_layer_within_the_wire_J_m2": 3.58, "found_by": "learned potentials' searches over translations and the number of the wire's formula units, with the lowest forms relaxed in r²SCAN. The orientation and termination were chosen, and the interface was kept sharp."}, "in_the_perfect_crystal": [{"form": "in place of Al", "r²SCAN": {"site_without_the_guest": {"neighbours": "8 Ni at a mean 2.48 Å and 6 Al at a mean 2.86 Å", "Voronoi_volume_A3": 11.7}, "guest_to_neighbours_A": {"Ni": [2.36, 2.36, 2.36, 2.36, 2.36, 2.36, 2.36, 2.36], "Al": [2.93, 2.93, 2.93, 2.93, 2.93, 2.93]}, "guest_Voronoi_volume_A3": 10.6, "largest_move_of_the_host_A": 0.12, "guest_Bader_charge_e": -0.57}}], "at_the_interface": [{"form": "in place of Al, 1.1 Å from the plane (the roomiest site)", "such_places_per_nm2": 2.16, "r²SCAN": {"site_without_the_guest": {"neighbours": "6 Ni at a mean 2.49 Å, 3 Ru at a mean 2.74 Å and 4 Al at a mean 2.90 Å", "Voronoi_volume_A3": 12.6}, "guest_to_neighbours_A": {"Ni": [2.28, 2.29, 2.29, 2.3, 2.49, 2.51], "Ru": [2.32], "Al": [2.73, 2.92, 2.95, 3.06]}, "guest_Voronoi_volume_A3": 11.3, "largest_move_of_the_host_A": 0.22, "guest_Bader_charge_e": -0.46, "segregation_energy_eV": -0.67}}, {"form": "in place of Al, 1.1 Å from the plane", "such_places_per_nm2": 2.16, "r²SCAN": {"site_without_the_guest": {"neighbours": "3 Ru at a mean 2.75 Å, 6 Ni at a mean 2.50 Å and 4 Al at a mean 2.91 Å", "Voronoi_volume_A3": 12.6}, "guest_to_neighbours_A": {"Ni": [2.29, 2.29, 2.3, 2.3, 2.52, 2.57], "Ru": [2.3], "Al": [2.71, 2.95, 2.97, 3.11]}, "guest_Voronoi_volume_A3": 11.4, "largest_move_of_the_host_A": 0.19, "guest_Bader_charge_e": -0.45, "segregation_energy_eV": -0.66}}, {"form": "in place of Al, 1.1 Å from the plane", "such_places_per_nm2": 2.16, "r²SCAN": {"site_without_the_guest": {"neighbours": "6 Ni at a mean 2.49 Å, 3 Ru at a mean 2.75 Å and 4 Al at a mean 2.88 Å", "Voronoi_volume_A3": 12.5}, "guest_to_neighbours_A": {"Ni": [2.26, 2.32, 2.34, 2.38, 2.4, 2.41], "Ru": [2.42, 2.67], "Al": [2.87, 2.92, 2.94, 3.02]}, "guest_Voronoi_volume_A3": 11.3, "largest_move_of_the_host_A": 0.23, "guest_Bader_charge_e": -0.47, "segregation_energy_eV": -0.52}}, {"form": "in place of Al, 1.1 Å from the plane", "such_places_per_nm2": 2.16, "r²SCAN": {"site_without_the_guest": {"neighbours": "6 Ni at a mean 2.50 Å, 3 Ru at a mean 2.74 Å and 4 Al at a mean 2.88 Å", "Voronoi_volume_A3": 12.6}, "guest_to_neighbours_A": {"Ni": [2.28, 2.32, 2.34, 2.35, 2.39, 2.4], "Ru": [2.4, 2.73], "Al": [2.85, 2.9, 2.99, 3.01]}, "guest_Voronoi_volume_A3": 11.3, "largest_move_of_the_host_A": 0.28, "guest_Bader_charge_e": -0.46, "segregation_energy_eV": -0.52}}, {"form": "in place of Al, 3.2 Å from the plane", "such_places_per_nm2": 1.08, "r²SCAN": {"site_without_the_guest": {"neighbours": "8 Ni at a mean 2.45 Å and 6 Al at a mean 2.91 Å", "Voronoi_volume_A3": 11.5}, "guest_to_neighbours_A": {"Ni": [2.24, 2.29, 2.3, 2.31, 2.35, 2.35, 2.41, 2.42], "Al": [2.88, 2.89, 2.89, 2.93, 3.13, 3.14]}, "guest_Voronoi_volume_A3": 10.4, "largest_move_of_the_host_A": 0.16, "guest_Bader_charge_e": -0.53, "segregation_energy_eV": -0.42}}, {"form": "in place of Al, 3.2 Å from the plane (the tightest site)", "such_places_per_nm2": 1.08, "r²SCAN": {"site_without_the_guest": {"neighbours": "8 Ni at a mean 2.46 Å and 6 Al at a mean 2.92 Å", "Voronoi_volume_A3": 11.5}, "guest_to_neighbours_A": {"Ni": [2.25, 2.29, 2.29, 2.3, 2.35, 2.36, 2.41, 2.42], "Al": [2.88, 2.89, 2.89, 2.92, 3.15, 3.16]}, "guest_Voronoi_volume_A3": 10.4, "largest_move_of_the_host_A": 0.16, "guest_Bader_charge_e": -0.54, "segregation_energy_eV": -0.41}}], "lowest_form": {"segregation_energy_eV": {"r²SCAN": -0.67, "PBEsol": -0.58, "RPBE": -0.59}, "agreement": "The methods agree on the sign. In r²SCAN, PBEsol and RPBE the interface binds the guest. They span 0.09 eV, or 13% of the largest."}, "cohesion": {"method": "The cell is parted between its two materials by 13 Å of vacuum, with a dipole correction, and relaxed. The change in the work of separation is the guest's energy on the faces less that in its lowest form at the interface (Rice and Wang's measure), so a positive one strengthens it and a negative one embrittles it. This is ideal brittle parting, with no plasticity, and it matters only as far as the guest gathers there. r²SCAN relaxed 3 of the potential's forms on the faces. The two materials stay joined at the cell's second interface.", "lab_check": "This sort missed its lab check, of the sign of a guest's effect on adhesion. With the guest in the lowest form that counted on either face, r²SCAN (in some cases r²SCAN+rVV10) had the right sign in 12 of 13 cases where it lowers a measured adhesion, and in 6 of 11 where it raises one (3 of 11 before we found values on oxides' faces unsound, and stopped counting them). With the guest kept on the wire's face those were 9 of 13 and 9 of 11. Most of the measurements are loose, and a bare face can be far more reactive than a real one.", "doubts": ["Some of these results are doubtful; see the notes after them."], "with_the_guest_on_the_face_of_the_wire": {"form": "in place of Al, 0.2 Å beneath the outermost plane of the face of NiAl", "r²SCAN": {"site_without_the_guest": {"neighbours": "6 Ni at a mean 2.51 Å and 4 Al at a mean 2.89 Å"}, "guest_to_neighbours_A": {"Ni": [2.35, 2.35, 2.35, 2.35, 2.35, 2.35], "Al": [2.87, 2.87, 2.93, 2.93]}, "largest_move_of_the_host_A": 0.13, "guest_Bader_charge_e": -0.61, "change_in_work_function_eV": -0.02, "segregation_energy_eV": -1.1}, "change_in_work_of_separation_eV_per_guest": {"r²SCAN": -0.44, "PBEsol": -0.36, "RPBE": -0.46}, "at_this_coverage": {"r²SCAN": {"J_m2": -0.08, "percent_of_the_clean_work": -2.1}}, "agreement": "The methods agree on the sign. In r²SCAN, PBEsol and RPBE it lowers the work of separation of the interface. They span 0.10 eV, or 22% of the largest."}, "with_the_guest_on_the_face_of_the_other_material": {"form": "1.6 Å beyond the outermost plane of the face of Ru, with one Al site left empty on the other face", "r²SCAN": {"site_without_the_guest": {"neighbours": "6 Ni at a mean 2.51 Å and 4 Al at a mean 2.89 Å"}, "guest_to_neighbours_A": {"Ru": [2.28, 2.29, 2.29]}, "largest_move_of_the_host_A": 0.12, "guest_Bader_charge_e": -0.17, "change_in_work_function_eV": 0.09, "segregation_energy_eV": -0.69}, "change_in_work_of_separation_eV_per_guest": {"r²SCAN": -0.02, "PBEsol": 0.24, "RPBE": -0.36}, "at_this_coverage": {"r²SCAN": {"J_m2": 0.0, "percent_of_the_clean_work": -0.1}}, "agreement": "The methods disagree on the sign. In RPBE it lowers the work of this parting, which isn't the easiest. In PBEsol it raises the work of this parting, which isn't the easiest. In r²SCAN the value is within 0.05 eV of zero. They span 0.60 eV, or 167% of the largest."}, "notes_on_the_results": {"doubts": ["The clean NiAl parts more easily within itself, so this isn't where the joint would break, and its own atoms may also gain by staying on the other face."]}}, "structure": {"about": "The lowest form at the interface, relaxed in r²SCAN, in Å, from the guest outwards. The interface is normal to z.", "cell": [[0.0, 8.099, 0.0], [-11.454, -4.05, 0.0], [-1.27, 0.0, 22.998]], "atoms": "P 0.00 0.00 0.00; Ni 1.36 -0.18 -1.82; Ni 1.47 1.75 0.08; Ni -1.37 -0.20 -1.82; Ni -1.50 1.74 0.05; Ru -0.28 -0.83 2.15; Ni -1.20 -2.19 0.02; Ni 1.27 -2.17 -0.03; Al 0.00 1.88 -1.99; Al 2.91 -0.26 0.14; Al -2.92 -0.40 0.13; Ru -0.24 1.92 2.27; Al 0.01 -2.25 -2.07; Ru 1.99 0.59 2.35; Ru -2.58 0.61 2.33; Al 0.04 3.71 0.08; Ru 2.09 -2.15 2.29; Al -2.82 1.83 -2.01; Al 2.85 1.83 -1.99; Al 0.02 -0.18 -3.97; Ru -2.61 -2.16 2.20; Al -2.84 -2.20 -1.94; Al 2.84 -2.20 -1.94; Ru -0.31 -3.41 2.30; Ru 1.97 3.20 2.31; Ni -4.03 1.83 0.02; Ru 0.45 0.53 4.41; Ni 1.44 3.85 -1.95; Ni 1.44 1.84 -4.00; Ni 4.28 1.80 -0.12; Ni -1.41 1.85 -4.02; Ni -4.28 -0.20 -1.92; Ru -2.57 3.17 2.32; Ni 4.31 -0.21 -1.94; Ru -1.82 -0.81 4.36; Ni -1.42 -2.20 -4.02; Ni 4.26 -2.21 0.06; Ni 1.46 -2.21 -4.02; Al 2.88 3.92 0.10; Ni -1.43 -4.23 -1.94; Al -2.83 -0.18 -3.96; Al 2.87 -0.18 -3.96; Ru 0.48 -2.15 4.39; Al -2.85 -4.02 0.09; Ru 4.31 -0.80 2.31; Ni -4.51 -2.21 0.09; Ru -1.82 1.89 4.47; Ru 4.31 1.92 2.32; Ru 2.75 -0.80 4.43; Ru -4.83 -0.81 2.32; Ru 0.44 3.26 4.41; Ru 2.76 1.90 4.40; Al 0.02 3.87 -4.01; Ru -4.92 1.90 2.30; Ru -1.84 -3.50 4.39; Ru -4.12 0.55 4.40; Ni 4.29 3.89 -1.94; Ni -4.27 1.84 -3.98; Ni 4.31 1.84 -3.99; Ni -1.41 -0.17 -6.00; Ni 1.46 -0.18 -6.00; Ni -4.26 -2.20 -3.98; Ni 4.31 -2.20 -3.94; Al 2.88 3.87 -3.99; Ni -4.26 -4.22 -1.92; Al 0.03 1.85 -6.03; Al 5.74 1.84 -2.00; Ru -4.83 -3.50 2.32; Al 0.02 -2.19 -6.02; Ru -4.12 -2.16 4.45; Al -2.84 -4.23 -3.99; Ru -0.31 -0.82 6.54; Ru 4.30 4.59 2.31; Ru 5.05 0.56 4.41; Ru -0.29 1.89 6.52; Ru 1.98 0.55 6.54; Al -2.84 1.85 -6.02; Al 5.69 3.95 0.11; Al 2.88 1.85 -6.02; Ru 2.75 4.59 4.42; Al 5.75 -0.18 -3.97; Al -2.84 -2.19 -6.02; Al 2.91 -2.19 -6.01; Ru 5.02 -2.16 4.43; Ru -2.59 0.54 6.56; Al -5.72 -4.35 0.12; Ru 1.99 -2.16 6.56; Ru -2.59 -2.15 6.49; Ni 1.46 3.88 -6.04; Ni -4.27 -0.17 -6.00; Ni 4.32 -0.16 -6.00; Ru -0.31 -3.49 6.55; Ru 5.05 3.24 4.42; Ni -1.41 -4.22 -6.03; Ru 1.98 3.24 6.54; Ru -4.12 -4.86 4.40; Ru -2.59 3.24 6.56; Ru 4.29 -0.80 6.54; Al 5.75 3.88 -3.97; Al 0.03 -0.15 -8.05; Ru 4.26 1.89 6.57; Ru -4.87 -0.81 6.56; Ni 4.32 3.87 -6.01; Ni -1.40 1.87 -8.04; Ru -4.91 1.89 6.52; Ni 1.46 1.87 -8.07; Ni 1.47 -2.18 -8.03; Ni -1.42 -2.18 -8.04; Al 5.78 5.89 -1.91; Ni -4.27 -4.22 -6.01; Al 5.76 1.86 -6.01; Al -2.83 -0.16 -8.05; Al 2.90 -0.16 -8.04; Ru 0.41 0.53 8.65; Ru -1.89 -0.84 8.63; Ru -4.87 -3.51 6.56; Ru 0.45 -2.16 8.64; Al 0.03 3.89 -8.06; Ru 4.28 4.59 6.54; Ru -1.79 1.89 8.69; Ru 2.75 -0.83 8.65; Ru 0.41 3.24 8.65; Ru 2.68 1.89 8.66; Ni -4.27 1.87 -8.03; Ni 4.33 1.86 -8.03; Ni -4.25 -2.18 -8.03; Al 2.90 3.89 -8.05; Ni 4.34 -2.18 -8.05; Ru -1.89 -3.48 8.63; Al -2.84 -4.21 -8.06; Ru -4.14 0.62 8.64; Al 5.76 -0.16 -8.04; Ru -4.14 -2.16 8.77; Ru 5.05 0.61 8.64; Ru 2.75 4.61 8.65; Ni 1.46 -0.12 -10.08; Al 5.75 5.90 -6.00; Ni -1.40 -0.15 -10.11; Al 0.03 -2.17 -10.02; Al 0.01 1.88 -10.12; Ru 5.05 3.17 8.64; Al -2.83 1.88 -10.02; Al 5.77 3.89 -8.04; Al 2.92 1.88 -10.06; Al 2.91 -2.17 -10.04; Al -2.82 -2.17 -10.10; Ru -4.14 -4.94 8.64; Ni 1.47 3.88 -10.09; Al -1.19 0.00 10.85; Ni -4.25 -0.15 -10.11; Al 1.64 -0.12 10.85; Ni 4.34 -0.16 -10.08; Ni -1.40 -4.18 -10.12; Ni 0.31 1.89 10.90; Ni 0.18 -2.16 11.08; Ni -2.41 -2.16 10.87; Ni -2.88 1.89 10.92; Ni 2.96 -2.16 10.90; Al -1.19 3.78 10.85; Al -4.09 -0.36 10.86; Al 1.64 3.90 10.85; Ni 3.15 1.89 11.06; Ru 4.95 5.94 8.72; Ni 4.35 3.92 -10.08; Al 5.78 1.88 -10.01; Ni -4.25 -4.18 -10.12; Al 4.47 -0.29 10.86; Al 5.79 -2.17 -10.10; Al -4.09 -3.96 10.86; Ni -5.33 1.89 10.92; Al 4.47 4.07 10.86; Ni -5.76 -2.16 10.89"}, "run_times": ["relaxations with the learned potential PET-MAD, which propose the guest's sites, 3 runs (128 to 172 atoms): 53 to 332 s each on 16 vCPUs (AMD EPYC, Intel Xeon).", "r²SCAN relaxation, 11 runs (128 to 172 atoms): 86 to 1,692 s each on 8 vCPUs (AMD EPYC, Intel Xeon).", "r²SCAN single point, with a search for lower electronic states, in the DFT code, 2 runs (128 to 172 atoms): 30 to 83 s each on one H200.", "r²SCAN single point, with a search for lower electronic states, in the DFT code, 8 runs (128 to 172 atoms): 319 to 5,304 s each on 16 vCPUs (AMD EPYC, Intel Xeon).", "PBEsol stresses of the perfect crystal, for its lattice, in the DFT code (2 atoms): 5 s on 16 vCPUs (AMD EPYC).", "PBEsol single point, with a search for lower electronic states, in the DFT code, 2 runs (128 to 172 atoms): 17 to 24 s each on one H200.", "PBEsol single point, with a search for lower electronic states, in the DFT code, 2 runs (128 to 172 atoms): 56 to 765 s each on 16 vCPUs (AMD EPYC).", "RPBE stresses of the perfect crystal, for its lattice, in the DFT code (2 atoms): 7 s on 16 vCPUs (AMD EPYC).", "RPBE single point, with a search for lower electronic states, in the DFT code, 2 runs (128 to 172 atoms): 20 to 24 s each on one H200.", "RPBE single point, with a search for lower electronic states, in the DFT code, 2 runs (128 to 172 atoms): 88 to 796 s each on 16 vCPUs (AMD EPYC).", "PBEsol single point, with a search for lower electronic states, in the DFT code, 3 runs (172 atoms): 30 to 45 s each on one H100.", "RPBE single point, with a search for lower electronic states, in the DFT code, 3 runs (172 atoms): 34 to 40 s each on one H100.", "r²SCAN relaxation (172 atoms): 15 s on one H200.", "r²SCAN relaxation, 4 runs (172 atoms): 14 to 23 s each on one H100.", "r²SCAN single point, with a search for lower electronic states, in the DFT code, 2 runs (172 atoms): 88 to 96 s each on one H100."]}